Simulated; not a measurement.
{"formula": "Nb3Mn8Zn", "space_group": "Cm", "property": "relaxed structure and formation energy", "method": {"name": "r²SCAN", "program": "dft", "known_error": "On magnetic metals in our tests, it missed measured formation enthalpies by 0.08 eV per atom and volumes by 2% on average. Its competing phases and elements may have used any of our builds. Put on one zero, their energies agreed within 0.13 meV per atom in nine of ten, but about one magnetic run in fifty ended in another state."}, "notes": ["A learned potential took the relaxation's first steps, and DFT finished it. No distortion of lower symmetry was looked for, except any that an order of spins or orbitals brings, so the crystal may be unstable against one.", "In our tests the cohesive energies of 22 transition metals missed by 0.4 eV per atom on average, and a compound carries its elements' errors in proportion.", "The states at the Fermi level are averaged over about 0.1 eV.", "A label such as Nb1 counts that element's sites, in the structure's order.", "The formation energy is relative to bcc Nb, antiferromagnetic δ-Mn (lower in r²SCAN than its usual form) and hcp Zn.", "Our list of phases has no other structure of this formula, so none was compared.", "A non-collinear magnetic order, of which none was calculated, may be lower.", "r²SCAN can give a metal moments that are too large, or that the real one lacks, and can choose the wrong order."], "structure": {"cell": {"a": 8.547, "b": 5.074, "c": 7.958, "beta": 90.75}, "sites": [["Nb", "2a", 0, 0, 0], ["Nb", "2a", 0.0036, 0, 0.6462], ["Nb", "2a", 0.3182, 0, 0.1488], ["Mn", "2a", 0.4884, 0, 0.8209], ["Mn", "2a", 0.6597, 0, 0.0719], ["Mn", "2a", 0.6664, 0, 0.5723], ["Mn", "2a", 0.8396, 0, 0.3193], ["Mn", "4b", 0.0782, 0.2455, 0.3271], ["Mn", "4b", 0.2502, 0.2463, 0.8241], ["Zn", "2a", 0.3271, 0, 0.5128]], "relaxed_in": "r²SCAN", "before_relaxation": {"source": "a calculated one, made by putting other elements into a structure from the Materials Project or the Crystallography Open Database and relaxing it with the learned potential PET-OMat", "space_group": "P3m1", "cell": {"a": 4.756, "c": 7.897}, "sites": [["Nb", "1a", 0, 0, 0], ["Nb", "1a", 0, 0, 0.3782], ["Nb", "1b", "1/3", "2/3", 0.5183], ["Mn", "1c", "2/3", "1/3", 0.4354], ["Mn", "1c", "2/3", "1/3", 0.9435], ["Mn", "3d", 0.4927, 0.5073, 0.191], ["Mn", "3d", 0.8375, 0.1625, 0.6949], ["Zn", "1b", "1/3", "2/3", 0.8808]]}}, "values": {"formation_energy_eV_per_atom": -0.001, "energy_above_hull_meV_per_atom": 64, "cohesive_energy_eV_per_atom": 3.88, "band_gap_eV": 0.0, "states_at_fermi_level_per_eV_per_atom": 0.67, "unenhanced_sommerfeld_coefficient_mJ_per_K2_per_mol_of_atoms": 1.59, "density_g_per_cm3": 7.54, "volume_Å3_per_atom": 14.38, "magnetic_order": "antiferromagnetic", "kind_of_order_is_decided_in_this_method": true, "net_moment_μB_per_formula_unit": 0.0, "dimensions_of_bonding": 3, "is_polar": true, "nearest_neighbours_Å": {"Mn–Mn": 2.39, "Mn–Zn": 2.8, "Nb–Mn": 2.8, "Nb–Nb": 2.82}, "neighbours": {"Nb1": "4 Nb (1 at 2.82, 1 at 2.95 and 2 at 3.21 Å) and 12 Mn at 2.85 to 2.97 Å", "Nb2": "12 Mn at 2.82 to 2.96 Å, 1 Nb at 2.82 Å and 3 Zn (1 at 2.97 and 2 at 3.13 Å)", "Nb3": "12 Mn at 2.80 to 3.00 Å, 1 Zn at 2.90 Å and 3 Nb (1 at 2.95 and 2 at 3.21 Å)", "Mn1 and Mn6": "6 Mn at 2.39 to 2.58 Å, 1 Zn at 2.80 to 2.86 Å and 5 Nb at 2.82 to 3.00 Å [icosahedron]", "Mn2": "6 Mn at 2.46 to 2.51 Å and 6 Nb at 2.93 to 2.99 Å [icosahedron]", "Mn3": "6 Mn (2 at 2.45, 2 at 2.48 and 2 at 2.51 Å), 3 Zn at 2.93 Å and 3 Nb (1 at 2.93 and 2 at 2.96 Å) [icosahedron]", "Mn4 and Mn5": "6 Mn at 2.39 to 2.58 Å, 4 Nb at 2.80 to 2.95 Å and 2 Zn at 2.86 to 2.97 Å [icosahedron]", "Zn": "12 Mn at 2.80 to 2.97 Å and 4 Nb (1 at 2.90, 1 at 2.97 and 2 at 3.13 Å)"}, "lowest_mixture_of_other_formulas": [{"formula": "NbMn2", "space_group": "P6_3/mmc", "share_of_atoms": 0.75, "formation_energy_eV_per_atom": -0.055, "structure_is_from": "the Materials Project"}, {"formula": "Mn2Zn", "space_group": "I4/mmm", "share_of_atoms": 0.25, "formation_energy_eV_per_atom": -0.093, "structure_is_from": "our own calculations"}], "energy_above_that_mixture_meV_per_atom": 64}, "notes_on_the_results": {"notes": ["The hull is built from a list of measured and predicted phases of these elements, in the same method. Most of those were relaxed by a learned potential and then loosely by DFT, which in a few left the potential's cell as it was. Where a further search of such a phase's structure and magnetic order ended lower and lowers the hull, that result counts.", "The crystal's relaxation began in space group P3m1 with 12 atoms in the primitive cell, and didn't keep that symmetry."]}, "run_times": {"relaxation_and_ground_state": ["The learned potential PET-OMat, first guess at the structure, which DFT may not use (12 atoms): 9 s on 4 vCPUs (Intel Xeon).", "r²SCAN single point, 2 runs (12 atoms, spin-polarised): 52 s (240 k-points, light settings) and 4.2 min (75 k-points) on 4 vCPUs.", "r²SCAN single point, 2 runs (12 atoms, spin-polarised, light settings): 2.9 min (288 k-points) and 3.7 min (240 k-points) on 16 vCPUs (AMD EPYC).", "r²SCAN relaxation (12 atoms, 288 k-points, spin-polarised, 11 steps): 4.6 min on 4 vCPUs (Intel Xeon 6975P-C).", "r²SCAN relaxation, 5 runs (spin-polarised): from 26 s (12 atoms, 256 k-points, 2 steps) to 2.1 min (24 atoms, 135 k-points, 7 steps) on 16 vCPUs (AMD EPYC), summing to 6.7 min.", "r²SCAN single point, 21 runs (12 atoms, light settings): from 10 s (240 k-points) to 37 s (240 k-points, spin-polarised) on 4 vCPUs (AMD EPYC), summing to 7.1 min.", "r²SCAN single point, 49 runs (spin-polarised): from 13 s (24 atoms, 144 k-points, light settings) to 1.8 min (24 atoms, 288 k-points) on 16 vCPUs, summing to 22 min.", "r²SCAN single point, with its SCF unconverged (12 atoms, 288 k-points, spin-polarised, light settings): 3.8 min on 4 vCPUs (AMD EPYC).", "r²SCAN single point with band energies (24 atoms, 280 k-points, bands at 195 k-points, spin-polarised): 2.2 min on 16 vCPUs (AMD EPYC).", "Together these used 11 vCPU-hours."]}}